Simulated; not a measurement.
{"formula": "Ni2SiP", "space_group": "P2_1/c", "property": "plasma frequency and Fermi velocity", "method": {"name": "r²SCAN", "program": "The DFT code and BoltzTraP2 26.3.1", "known_error": "In our tests on 28 metals, its plasma frequencies missed the measured ones by 13% in the median and were mostly too high, most of all in the magnets Fe and FeSn, at 1.7 and 2.6 times the measured."}, "notes": ["BoltzTraP2 interpolated the bands from 2160 irreducible k-points. The sums over the Fermi surface are at 300 K, without spin–orbit coupling. The plasma frequency is Drude's, unscreened. All electrons are taken to have one mean free path λ, which isn't calculated. Correlations that make electrons heavier are left out."], "caution": "The crystal's structure or ground state is in some doubt; see the notes after the results.", "values": {"plasma_frequency_eV": 4.73, "rms_fermi_velocity_1e5_m_per_s": 5.03, "resistivity_times_mean_free_path_1e-16_ohm_m2": 11.6, "lowest_plasma_frequency_eV": 4.48, "highest_plasma_frequency_eV": 4.96, "resistivity_times_mean_free_path_along_best_axis_1e-16_ohm_m2": 10.7, "resistivity_times_mean_free_path_along_worst_axis_1e-16_ohm_m2": 12.6}, "structure": {"cell": {"a": 6.794, "b": 5.754, "c": 4.95, "beta": 90.08}, "sites": [["Ni", "4e", 0.1156, 0.2061, 0.4952], ["Ni", "4e", 0.3637, 0.7122, 0.007], ["Si", "4e", 0.3793, 0.0913, 0.1992], ["P", "4e", 0.1295, 0.5727, 0.3053]], "relaxed_in": "r²SCAN", "starting_structure": "a calculated one from the Alexandria database"}, "ground_state": {"method": "r²SCAN", "program": "dft", "energy_above_hull_meV_per_atom": 47, "magnetic_order": "none"}, "notes_on_the_results": {"notes": ["The plasma frequency is 4.96 eV along b, 4.73 at 2° from the normal to the bc plane and 4.48 at 2° from c, with a root mean square of 4.73. On their own k-mesh, these sums have 0.41 states per eV and atom at the Fermi level.", "The resistivity times λ is 10.7 × 10⁻¹⁶ Ω m² along b, 11.6 at 11° from a and 12.6 at 11° from the normal to the ab plane, with a harmonic mean of 11.6.", "The remaining notes are on the crystal's structure and ground state.", "Another structure of this formula, one from the Materials Project in space group Pbca, lies 23 meV per atom below the crystal."]}, "run_times": {"this_property": ["r²SCAN single point with band energies, 9 runs (16 atoms, 240 k-points): from 15 s (bands at 109 k-points) to 60 s (bands at 320 k-points) on 16 vCPUs, summing to 5.4 min.", "BoltzTraP2, band interpolation and Boltzmann transport, 4 runs (16 atoms): from 3 s (7 bands, 109 irreducible k-points) to 19 s (8 bands, 2,160 irreducible k-points) on 4 vCPUs (Intel Xeon), summing to 31 s.", "Together these used 88 vCPU-minutes."]}}